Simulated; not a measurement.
{"subject": "Segregation of Ni in place of W to the (112)[1-10] symmetric tilt boundary of WSi2 (C11b)", "series": ["Guests in place of W at the (112)[1-10] symmetric tilt boundary of WSi2 (C11b), in which the guest changes", "Ni in place of W at the grain boundaries of WSi2 (C11b), in which the boundary changes"], "method": "Plane-wave PAW r²SCAN, at a cutoff of 480 eV, with no spin–orbit coupling, zero-point energy or entropy. The periodic cell has 168 sites and one guest for every 0.82 nm² of the boundary, 9.1 Å from its images. Its size is fixed, and its second boundary, whose atoms are held, is 14.1 Å away. The learned potential PET-MAD proposed forms at the boundary from 24 starts. r²SCAN relaxed 2 of those forms, mostly the likeliest to be lowest. The perfect crystal, in a cell of 81 sites, was searched likewise. Throughout, the perfect crystal included, the guest replaces one W atom. It may prefer another sort of site, which isn't compared here. A guest beside a vacancy wasn't tried, and a large one may lie lower there. Relaxations ran to 0.015 eV/Å, looser than the program's default, on 5 k-points with a Gaussian smearing of 0.25 eV. Each energy is a single point on 24 k-points, at a smearing of 0.15 eV, with a search for lower electronic states, extrapolated to no smearing. In those the program solves a few k-points and interpolates to the rest, which isn't its default, and the search's trials take a coarser mesh. The other cells' meshes are about as dense. The other methods are such single points on r²SCAN's lowest structures, scaled to their own volume of WSi2: PBEsol (360 eV, lengths × 0.9988) and RPBE (360 eV, lengths × 1.011). Neighbours are an element's atoms up to 1.25 times as far as its nearest. A Bader charge is left out where the program warned that the basins are ill-defined. A segregation energy is a form's energy less that of the guest's lowest form in the perfect crystal, so a negative one means that the boundary binds it. The perfect crystal's lowest form was also relaxed in r²SCAN in a cell of 432 sites. That changes its lowest energy by +0.01 eV in r²SCAN, +0.02 eV in PBEsol and +0.01 eV in RPBE, and the segregation energies count from there. Whether the guest would dissolve or precipitate isn't tested.", "known_errors": "In our tests on 6 cases in conducting compounds, twice the area moved the lowest segregation energy by 0.03 eV on average (3% of the mean size, and at most 0.05 eV), and the change in the work of separation by 0.02 eV on average (2% of the mean size, and at most 0.03 eV). Harder searches on other potentials found a form over 0.05 eV lower, in the bulk or at the boundary, in 1 of 20 random cases, and on the faces in 1 of 20. The wider cells were of NiAl, RuAl and TiN, the searches were in those, ZrN and TaN, and neither had a silicide or an antisite. In MoSi2 and WSi2 a defect's energy can converge slowly with the cell's size. So a weak binding's sign may differ at a lower coverage. ", "lab_check": "Too few measurements could be compared to pass or fail our segregation energies in conducting compounds. Against the only one, a loosely measured free energy in NiAl, r²SCAN bound the guest too strongly, by 438% of the measured size.", "clean_boundary": {"method": "r²SCAN", "crystal": "C11b", "disorientation_deg": 60.27, "energy_J_m2": 1.663, "excess_volume_A": 0.39, "work_of_separation_J_m2": 3.43, "roomiest_hole_radius_A": 2.3, "roomiest_hole_radius_in_the_bulk_A": 1.74, "repeat_in_coincidence_cells": 1, "found_by": "A search of 8,055 trials on interatomic potentials, ranked by the learned PET-MAD, varied the grains' slide, the boundary's number of atoms and its repeat, at the crystal's composition. r²SCAN relaxed the lowest candidates, and this is the lowest of those that ended soundly, or the simplest that ties with it. Another form lies within 3% of its energy."}, "in_the_perfect_crystal": [{"form": "in place of W", "r²SCAN": {"site_without_the_guest": {"neighbours": "10 Si at a mean 2.61 Å and 4 W at a mean 3.21 Å", "Voronoi_volume_A3": 13.4}, "guest_to_neighbours_A": {"Si": [2.58, 2.58, 2.58, 2.58, 2.58, 2.58, 2.58, 2.58, 2.62, 2.62], "W": [3.24, 3.24, 3.24, 3.24]}, "guest_Voronoi_volume_A3": 13.0, "largest_move_of_the_host_A": 0.04, "guest_Bader_charge_e": -0.12}}], "at_the_boundary": [{"form": "in place of W, 2.2 Å from the plane (the tightest site)", "such_places_per_nm2": 9.75, "r²SCAN": {"site_without_the_guest": {"neighbours": "9 Si at a mean 2.59 Å and 4 W at a mean 3.27 Å", "Voronoi_volume_A3": 14.6}, "guest_to_neighbours_A": {"Si": [2.36, 2.41, 2.43, 2.49, 2.58, 2.58, 2.64, 2.68, 2.69], "W": [2.97, 2.97, 3.68, 3.68]}, "guest_Voronoi_volume_A3": 13.4, "largest_move_of_the_host_A": 0.26, "guest_Bader_charge_e": -0.26, "segregation_energy_eV": -0.63}}, {"form": "in place of W, on the plane (the roomiest site)", "such_places_per_nm2": 4.88, "r²SCAN": {"site_without_the_guest": {"neighbours": "10 Si at a mean 2.69 Å and 4 W at a mean 3.38 Å", "Voronoi_volume_A3": 15.7}, "guest_off_that_site_A": 0.54, "guest_to_neighbours_A": {"Si": [2.31, 2.37, 2.4, 2.5, 2.5, 2.83], "W": [3.14, 3.14, 3.85, 3.85]}, "guest_Voronoi_volume_A3": 14.9, "largest_move_of_the_host_A": 0.14, "segregation_energy_eV": -0.05}}], "lowest_form": {"segregation_energy_eV": {"r²SCAN": -0.63, "PBEsol": -0.53, "RPBE": -0.45}, "agreement": "The methods agree on the sign. In r²SCAN, PBEsol and RPBE the boundary binds the guest. They span 0.18 eV, or 29% of the largest."}, "cohesion": {"method": "The cell is parted at the weakest cut that was found for the clean boundary (others may be as weak) by 13 Å of vacuum, with a dipole correction, and relaxed. The change in the work of separation is the guest's energy on the faces less that in its lowest form at the boundary (Rice and Wang's measure), so a positive one strengthens it and a negative one embrittles it. This is ideal brittle parting, with no plasticity, and it matters only as far as the guest gathers there. r²SCAN relaxed 1 of the potential's forms on the faces.", "lab_check": "Too few measurements could be compared to pass or fail our changes to cohesion in conducting compounds. r²SCAN had the right sign for 0 of 2 guests that mechanical tests find to strengthen NiAl's boundaries, or for 2 of 2 with the guest left where the cut finds it. No other compound was checked.", "with_the_guest_in_its_lowest_form_on_or_just_under_either_face": {"form": "in place of W, 1.2 Å beneath the outermost plane of a face that ends in Si, though open to the vacuum", "r²SCAN": {"site_without_the_guest": {"neighbours": "7 Si at a mean 2.55 Å and 2 W at a mean 3.14 Å"}, "guest_off_that_site_A": 0.33, "guest_to_neighbours_A": {"Si": [2.27, 2.37, 2.42, 2.54, 2.54, 2.56, 2.56], "W": [2.93, 2.93]}, "largest_move_of_the_host_A": 0.23, "guest_Bader_charge_e": -0.39, "change_in_work_function_eV": 0.14, "segregation_energy_eV": -2.27}, "change_in_work_of_separation_eV_per_guest": {"r²SCAN": -1.64, "PBEsol": -1.68, "RPBE": -1.53}, "at_this_coverage": {"r²SCAN": {"J_m2": -0.32, "percent_of_the_clean_work": -9.3}}, "agreement": "The methods agree on the sign. In r²SCAN, PBEsol and RPBE it lowers the work of separation of the boundary. They span 0.15 eV, or 9% of the largest."}, "with_the_guest_left_where_that_cut_finds_it": "the same form"}, "structure": {"about": "The lowest form at the boundary, relaxed in r²SCAN, in Å, from the guest outwards. The boundary is normal to z.", "cell": [[9.084, 0.0, 0.0], [4.542, 9.029, 0.0], [0.0, 0.0, 28.266]], "atoms": "Ni 0.00 0.00 0.00; Si 0.00 0.08 -2.36; Si 0.00 -2.14 -1.12; Si 0.00 2.08 1.25; Si 0.00 -2.12 1.31; Si -2.25 1.24 -0.27; Si 2.25 1.24 -0.27; Si 0.00 2.40 -1.11; Si -2.28 -0.88 1.11; Si 2.28 -0.88 1.11; W -2.26 -1.00 -1.65; W 2.26 -1.00 -1.65; W -2.37 1.35 2.47; W 2.37 1.35 2.47; Si -2.27 1.25 -2.96; Si 2.28 1.25 -2.96; Si -2.27 -3.24 -0.29; Si 2.27 -3.24 -0.29; Si 0.00 -2.16 3.56; Si 0.00 2.33 3.51; W 0.00 -2.15 -3.66; W 0.00 2.36 -3.62; W 0.00 -4.35 0.25; Si -2.26 3.60 1.14; Si 2.26 3.60 1.14; W -2.26 3.49 -1.63; W 2.26 3.49 -1.63; Si -2.27 -0.89 3.80; Si 2.28 -0.89 3.80; W 4.54 0.13 0.25; W -2.26 -3.18 2.44; W 2.26 -3.18 2.44; W 0.00 0.14 4.66; Si -2.27 -1.03 -4.27; Si 2.27 -1.03 -4.27; Si -2.27 -3.26 -2.96; Si 2.27 -3.26 -2.96; Si 0.00 -4.40 -2.29; Si 0.00 0.11 -4.97; Si 4.54 0.12 -2.30; Si -4.54 -2.14 -1.08; Si -4.54 -2.19 1.33; Si 4.54 2.38 -1.09; Si 4.54 2.35 1.33; Si -2.27 3.62 3.78; Si 2.27 3.62 3.78; Si -2.27 1.28 5.22; Si 2.28 1.28 5.22; Si -2.27 3.49 -4.26; Si 2.28 3.49 -4.26; W -2.27 1.24 -5.57; W 2.27 1.24 -5.57; Si -4.54 -2.17 3.58; W -4.54 -2.14 -3.63; Si 4.54 2.33 3.59; W 4.54 2.37 -3.64; W -4.54 -4.41 0.25; Si 0.00 -2.13 6.00; W 0.00 -4.37 4.66; Si 0.00 2.39 5.99; W 4.54 0.13 4.68; Si -2.27 -3.24 5.21; Si 2.27 -3.24 5.21; Si 0.00 -2.17 -6.26; Si 0.00 -4.40 -4.96; Si 0.00 2.35 -6.25; Si -4.54 -4.39 -2.29; Si 4.54 0.12 -4.96; W -2.27 -3.28 -5.57; W 2.28 -3.28 -5.57; W -2.27 -0.99 6.55; W 2.27 -0.99 6.55; Si 0.00 0.13 7.21; Si -2.27 -1.03 -6.92; Si 2.27 -1.03 -6.92; W 0.00 0.09 -7.58; W -2.27 3.52 6.55; W 2.27 3.52 6.55; Si -4.54 -2.13 6.01; W -4.54 -4.38 4.64; Si 4.54 2.39 6.01; Si -4.54 -2.17 -6.25; Si -4.54 -4.40 -4.95; Si -2.27 3.49 -6.92; Si 2.27 3.49 -6.92; Si 4.54 2.35 -6.25; Si -2.27 1.27 7.87; Si 2.27 1.27 7.87; Si 0.00 -4.38 7.21; Si -2.27 1.23 -8.12; Si 2.27 1.23 -8.12; Si 4.54 0.13 7.22; W 0.00 -4.42 -7.58; Si -2.27 -3.25 7.87; Si 2.27 -3.25 7.87; W 0.00 -2.13 8.56; W 4.55 0.09 -7.57; W 0.00 2.38 8.55; Si -2.27 -3.29 -8.12; Si 2.27 -3.29 -8.12; Si 0.00 -2.17 -8.92; Si 0.00 2.34 -8.92; Si -2.27 -1.02 9.17; Si 2.27 -1.02 9.17; Si -4.54 -4.39 7.20; W -2.27 -1.04 -9.46; W 2.27 -1.04 -9.46; Si 0.00 0.12 9.86; W -4.54 -4.42 -7.58; W -4.54 -2.14 8.56; W 4.54 2.38 8.56; Si -2.27 3.50 9.17; Si 2.27 3.50 9.17; Si -4.54 -2.17 -8.92; Si 4.55 2.34 -8.92; W -2.27 3.48 -9.46; W 2.27 3.48 -9.46; Si 0.00 0.00 -10.34; W -2.27 1.24 10.48; W 2.27 1.24 10.48; Si 0.00 -4.39 9.86; Si 4.54 0.12 9.87; Si -2.27 1.28 -10.56; Si 2.27 1.28 -10.56; W -2.27 -3.27 10.48; W 2.27 -3.27 10.48; Si -2.27 -3.23 -10.56; Si 2.27 -3.23 -10.56; Si 0.00 -4.51 -10.34; Si -4.54 0.00 -10.34; Si 0.00 -2.16 11.16; Si 0.00 2.36 11.16; Si -4.54 -4.39 9.86; W 0.00 -2.21 -11.68; W 0.00 2.30 -11.68; Si -2.27 -1.02 11.82; Si 2.27 -1.02 11.82; Si -4.54 -4.51 -10.34; Si -4.54 -2.16 11.16; Si 4.55 2.36 11.16; W 0.00 0.10 12.49; Si -2.27 3.49 11.82; Si 2.27 3.49 11.82; W -4.54 -2.21 -11.68; W 4.55 2.30 -11.68; Si 0.00 0.00 -13.02; Si -2.27 1.28 -12.80; Si 2.27 1.28 -12.80; W 0.00 -4.41 12.49; Si -2.27 1.24 13.03; Si 2.27 1.24 13.03; W 4.55 0.10 12.49; Si -2.27 -3.23 -12.80; Si 2.27 -3.23 -12.80; Si -2.27 -3.28 13.03; Si 2.27 -3.28 13.03; Si 0.00 -4.51 -13.02; Si -4.54 0.00 -13.02; Si 0.00 -2.17 13.82; W -4.54 -4.42 12.48; Si 0.00 2.35 13.82; W -2.27 -1.03 -13.89; W 2.27 -1.03 -13.89; W -2.27 3.48 -13.89; W 2.27 3.48 -13.89; Si -4.54 -4.51 -13.02; Si -4.54 -2.17 13.82; Si 4.55 2.35 13.82"}, "run_times": ["relaxations with the learned potential PET-MAD, which propose the guest's sites, 3 runs (81 to 168 atoms): 71 to 116 s each on 16 vCPUs (AMD EPYC, Intel Xeon).", "r²SCAN relaxation, 7 runs (81 to 168 atoms): 77 to 984 s each on 8 vCPUs (AMD EPYC, AMD EPYC 9755, Intel Xeon).", "r²SCAN single point, with a search for lower electronic states, in the DFT code, 2 runs (81 atoms): 254 to 318 s each on 8 vCPUs (AMD EPYC, Intel Xeon).", "r²SCAN single point, with a search for lower electronic states, in the DFT code, 2 runs (81 to 168 atoms): 159 to 1,026 s each on 16 vCPUs (AMD EPYC, Intel Xeon).", "PBEsol stresses of the perfect crystal, for its lattice, in the DFT code (3 atoms): 22 s on 16 vCPUs (AMD EPYC).", "PBEsol single point, with a search for lower electronic states, in the DFT code, 3 runs (81 atoms): 102 to 128 s each on 8 vCPUs (AMD EPYC).", "RPBE stresses of the perfect crystal, for its lattice, in the DFT code (3 atoms): 25 s on 16 vCPUs (AMD EPYC).", "RPBE single point, with a search for lower electronic states, in the DFT code, 3 runs (81 atoms): 109 to 335 s each on 8 vCPUs (AMD EPYC, Intel Xeon, Intel Xeon Platinum 8259CL).", "r²SCAN relaxation, 2 runs (168 atoms): 307 to 562 s each on 16 vCPUs (AMD EPYC).", "r²SCAN single point, with a search for lower electronic states, in the DFT code, 2 runs (168 atoms): 318 to 519 s each on 32 vCPUs (AMD EPYC).", "r²SCAN single point, with a search for lower electronic states, in the DFT code, 5 runs (81 to 432 atoms): 19 to 91 s each on one H100.", "PBEsol single point, with a search for lower electronic states, in the DFT code, 5 runs (81 to 432 atoms): 18 to 47 s each on one H100.", "PBEsol single point, with a search for lower electronic states, in the DFT code, 2 runs (168 atoms): 356 to 417 s each on 16 vCPUs (AMD EPYC).", "RPBE single point, with a search for lower electronic states, in the DFT code, 5 runs (81 to 432 atoms): 17 to 54 s each on one H100.", "RPBE single point, with a search for lower electronic states, in the DFT code, 2 runs (168 atoms): 256 to 402 s each on 16 vCPUs (AMD EPYC, Intel Xeon).", "r²SCAN relaxation, 2 runs (168 to 432 atoms): 30 to 42 s each on one H100.", "r²SCAN single point, with a search for lower electronic states, in the DFT code, in which at least one calculation stopped for want of memory: 163 s on 16 vCPUs (AMD EPYC)."]}